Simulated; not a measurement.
{"fragment": "Al(CH3)2Cl", "formula": "AlC2H6Cl", "covered_by": "Br*, 10 in the cell, or 7.2 a nm²", "face": "Al₃Ta(110)", "about": "Part of a network of reactions for the thermal atomic layer deposition of Al3Ta on itself. The slab was cut from the crystal at rev-vdW-DF2's lattice (a = 3.846, c = 8.550 Å), and is 8.1 Å thick, with its lowest 57% of atoms held and Al outermost. In rev-vdW-DF2 it had the lowest surface energy of 23 endings of 9 low-index faces that aren't polar, each in its smallest cell, at chemical potentials midway between those of the film's equilibria with its two neighbouring solids. In rev-vdW-DF2's tests of this slab with Cl, CO and an adatom, a finer k-mesh than the energies' moved an energy of adsorption by up to 0.01 eV (0.7%), a wider cell (where the site was the same) by 0.01 eV (0.6%), and more held layers by 0.04 eV (2.3%), where the percentages are of those energies' mean size.", "method": "Plane-wave PAW DFT in our DFT code. rev-vdW-DF2 made the structures and vibrations, from starts that learned potentials proposed, and r²SCAN+rVV10, optB88-vdW and RPBE are single points on those structures. optB88-vdW is close kin to rev-vdW-DF2, so their agreement shows little. RPBE has no dispersion, so it binds large fragments too weakly, to the slab and to each other. A star marks what is adsorbed. Energies are electronic, with no zero-point energy unless they say so. PET-MAD ran with D3 dispersion. The slab is Al66Ta18, with its lowest 48 atoms held, in a cell of 1.40 nm² by 27.5 Å, with a dipole correction. Its k-mesh is 2×2 shifted for structures and 3×3 for energies, which are extrapolated from a Gaussian smearing of 0.2 eV. Each energy had a search for lower electronic states. rev-vdW-DF2's also tested for a magnet, and the other methods have spin only where it found one. In a bond or a structure the slab's atoms are marked (s) and the layer's (l), and z is from the slab's highest atom under the layer alone. Atoms count as bonded within 1.22 times the sum of their covalent radii plus 0.1 Å, and hollows of different stacking aren't told apart. Wavenumbers are with the slab held still, so by the reduced mass the stretch of a bond to one of its atoms is too low, by up to about half where that atom is much the lighter. The layer is held still too, so the stretch of a heavy atom's bond to one of its light atoms can be several times too low. The layer's copies are spectators, and whatever the equation names is added to them. Every structure has that same count, which stay whole on the slab but are arranged anew, and its energy is taken against the layer alone, as its own search arranged it, which needn't be the lowest way. What is added can squeeze the spectators into the rest of a small cell, which can cost more than on a wide face at this coverage. Only a metal atom that is added, bare or in a complex, may bond to spectators, and not if one of its ligands is their like. Any other bond to one counts as another species, and so as another step. Whether such a layer would form, or last at a process's temperature, isn't tested here.", "the_layer_alone_in_rev-vdW-DF2": {"copies_by_their_bonds": {"Br to 2 Al": 8, "Br to 2 Al and 1 Ta": 1, "Br to 1 Al": 1}, "it_rebuilds_the_face": "It moves atoms of the slab by up to about 1.6 Å."}, "known_errors": ["Against 9 binding energies of H, O and small molecules on Ru, Rh and Ir, derived from measurements, the mean absolute error was 0.33 eV (29% of the mean size) in rev-vdW-DF2, 0.49 (43%) in r²SCAN+rVV10, 0.33 (29%) in optB88-vdW and 0.29 (25%) in RPBE. In rev-vdW-DF2, all of them were too strong. RPBE's error is mostly that of NH₃ and two alkanes, which it binds too weakly or not at all. In rev-vdW-DF2, 7 differences between them of over 0.2 eV (0.61 on average) were 25% off, and 100% had the right sign. So rev-vdW-DF2 missed our pass mark (0.2 eV and 25%, with differences under 50% off and 85% right in sign). Trends between faces are barely tested. No measured case had a halogen, a precursor or a large ligand, or was on Mo or a compound.", "In all 26 whole reactions that were checked against tabulated enthalpies (of metal halides, carbonyls and RuO₄), all four methods put the way from the gaseous precursor to the film too far uphill, by a mean 1.6 to 1.9 eV a molecule (47% to 57% of the mean size). Their spread doesn't show this error, and how it's shared among the steps is unknown.", "That check is of clean faces. Among spectators only two values were checked, water's binding among O on Ru and CO's barrier to burning among O on Rh (with 0.44 of a layer, against the measured 0.5), and the mean absolute error was 0.18 eV (20% of the mean size) in rev-vdW-DF2, 0.33 (37%) in r²SCAN+rVV10, 0.18 (21%) in optB88-vdW and 0.27 (30%) in RPBE. These are too few for a pass.", "A lower arrangement may exist. A fragment that is no step's reactant has seldom had such a start.", "Of 161 random states and tops on covered faces, a search twice as long from another seed found one lower by over 0.1 eV for 29 (18%), by 1.12 eV at most, and only a higher one for 25. It found one for 1 of the 2 that had none.", "In 14 random cases with no spin in the narrower cells, VASP's r²SCAN+rVV10 gave the saddles' heights over their two ends within 0.008 eV of this program's on average (1.0% of their mean size), and 0.04 eV at worst."], "search": "The learned potential PET-MAD relaxed 112 starts, and then 96 changes to the lowest. The starts brought the free molecule down onto the layer or into a hole in it, or took its poses from the clean face, so a lower form may lie behind a barrier. Some were set aside, as one of the slab's atoms left its site (13 starts); it broke up (7 starts); a spectator rose out of contact with the slab (2 starts). Another learned potential relaxed the lowest again. DFT relaxed 5 of the proposed structures.", "reaction": "Al(CH3)2Cl(g) → Al(CH3)2Cl*", "its_energy_eV": {"covered": {"rev-vdW-DF2": -0.56, "r²SCAN+rVV10": -0.62, "optB88-vdW": -0.68, "RPBE": 0.37, "range": "1.05 eV, 188% of their mean size (0.12 eV without RPBE)", "signs": "differ, but only by RPBE's"}, "clean": {"rev-vdW-DF2": -1.51, "r²SCAN+rVV10": -1.69, "optB88-vdW": -1.48, "RPBE": -0.62}}, "rise_from_the_clean_face_eV": {"rev-vdW-DF2": 0.95, "r²SCAN+rVV10": 1.08, "optB88-vdW": 0.8, "RPBE": 0.99, "range": "0.28 eV, 29% of their mean size (0.28 eV without RPBE)", "signs": "agree"}, "in_rev-vdW-DF2": {"bonded": "Cl to 1 Al; Al to a spectator's Br", "bonded_on_the_clean_face": "Al to 3 Al and 1 Ta; C to 1 Al; Cl to 1 Al", "bonds_to_the_slab_Å": {"Cl10–Al(s)": [2.27]}, "own_bonds_Å": {"Al1–C2": 1.95, "Al1–C6": 1.95, "Al1–Cl10": 2.35}, "bader_charge_e": -0.02, "bader_charges_e": {"Al1": 2.27, "C2": -0.72, "C6": -0.73, "Cl10": -0.85}, "work_function_eV": {"the_layer_alone": 4.97, "with_it": 4.73}, "to_the_nearest_spectators_Å": ["Al1–Br(l) 2.45", "H9–Br(l) 3.26", "Cl10–Br(l) 3.28"], "structure_Å": "Al1 0.00 0.00 3.54; C2 -1.20 1.40 4.17; H3 -1.90 1.01 4.93; H4 -0.64 2.23 4.63; H5 -1.81 1.83 3.36; C6 1.16 -1.16 4.58; H7 0.59 -1.73 5.33; H8 1.93 -0.58 5.12; H9 1.69 -1.89 3.94; Cl10 -1.33 -1.47 2.26; Al(s) -1.18 -1.09 0.03; Br(l) 1.24 0.86 1.62; Br(l) 2.87 -3.32 1.26; Br(l) -3.86 -3.36 1.39"}, "notes": ["Al(CH3)2Cl* is bound differently on the clean face (Al to 3 Al and 1 Ta; C to 1 Al; Cl to 1 Al), so the two faces' values are of unlike states."], "doubts": ["Some of these results are doubtful; see the notes after them."], "notes_on_the_results": {"doubts": ["Al(CH3)2Cl*, with the layer, moves an atom of the slab by about 1.73 Å, so it doesn't simply lie on the face as that was cut."]}, "run_times": ["a search for a fragment's layers with the learned potential PET-MAD (100 atoms): 2,437 s on 16 vCPUs (AMD EPYC).", "anneals by molecular dynamics, and relaxations with a learned potential, and not DFT (94 atoms): 85 s on one shared H100.", "relaxations with a learned potential, and not DFT, 2 runs (94 to 104 atoms): 1 to 3 s each on one shared H100.", "rev-vdW-DF2 relaxation of a slab in our DFT code, 10 runs (94 to 104 atoms): 61 to 446 s each on 16 vCPUs (AMD EPYC, Intel Xeon).", "rev-vdW-DF2 single point on a slab in our DFT code, with a search for lower electronic states, 6 runs (94 to 104 atoms): 32 to 289 s each on 16 vCPUs (AMD EPYC, Intel Xeon).", "a search for a fragment's poses with the learned potential PET-MAD (94 atoms): 876 s on 16 vCPUs (AMD EPYC).", "a search for a fragment's poses among spectators with the learned potential PET-MAD (104 atoms): 961 s on 16 vCPUs (AMD EPYC).", "r²SCAN+rVV10 single point on a slab in our DFT code, with a search for lower electronic states, 3 runs (94 to 104 atoms): 236 to 404 s each on 16 vCPUs (Intel Xeon).", "optB88-vdW single point on a slab in our DFT code, with a search for lower electronic states, 3 runs (94 to 104 atoms): 83 to 112 s each on 16 vCPUs (Intel Xeon).", "RPBE single point on a slab in our DFT code, with a search for lower electronic states, 3 runs (94 to 104 atoms): 43 to 56 s each on 16 vCPUs (AMD EPYC, Intel Xeon).", "rev-vdW-DF2 force constants of an adsorbate by finite differences in our DFT code, 2 runs (104 atoms): 629 to 1,721 s each on 16 vCPUs (AMD EPYC, Intel Xeon)."]}